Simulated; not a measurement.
{"material": "amorphous B₄₉Si₄₀P₁₁ oxide", "nominal_atomic_percent": {"B": 17.44, "O": 64.41, "P": 3.91, "Si": 14.23}, "how_its_cells_were_made": "The learned potential PET-MAD-S 1.6 cooled 6 melts of about 103 atoms (starting temperature 3900 to 4500 K) at 110 to 120 K/ps, with its pressure corrected to DFT's, to 45% of their starting temperature, and then to 300 K in a few ps. VASP, in r²SCAN+rVV10 without spin, then relaxed each glass's atoms and volume at 0 K. Springs kept the hot anions from pairing. So fast a quench leaves more disorder than a real glass has, and the composition may really crystallise or unmix.", "caution": "Some of these results are doubtful; see the notes after them.", "cells": 6, "density": {"method": "The volume that VASP's r²SCAN+rVV10 gave after the learned potential's quench.", "known_error": "It was 4% from the measured density (root mean square) in 45 oxide glasses and dense films.", "g_per_cm3": 2.14}, "thermal_conductivity": {"method": "Calculated by the harmonic theory of Allen and Feldman, in r²SCAN+rVV10 without spin, by our plane-wave PAW DFT code. That relaxed each cell's atoms again at its volume, to 0.003 eV/Å, and found its force constants by perturbation theory, at 500 eV and Γ. They were interpolated to 4×4×4 wavevectors, with the long-ranged forces of the Born charges. A mode's diffusivity sums its couplings to the others by the heat flux, and we gave that sum's delta function a Gaussian's standard deviation of 1.7 to 1.8 meV, which is four spacings of the lower half of the modes. The modes have Bose–Einstein statistics, and the structure is frozen at every temperature. Anharmonicity, the long free paths of sound waves, any electrons' heat and a film's interfaces are left out.", "known_error": "It usually reads low, and it failed its check on films. For about 55 bulk oxide glasses at room temperature, it gave a median 0.8 of the measured value, and 0.65 to 1.1 for eight in ten. About a quarter of those were measured as diffusivities, which we multiplied by our own heat capacities. For 19 oxide and nitride films the median was 0.8 too, but that range was 0.5 to 1.6, and it predicted the changes between one laboratory's films no better than assuming none. In–Zn and In–Ga–Zn oxides read 0.45 to 0.75, and no oxide of Hf or Zr could be checked. Other temperatures are nearly unchecked, and the cold values can be much lower still, as Si₃N₄'s was at 100 K.", "numerical_tests": "In tests on three to fourteen oxide cells each, other k-points, a higher cutoff or HSE06 moved the value at 300 K by under 2%. Twice the atoms moved Al₂O₃'s by 2%, and SiO₂'s by −1 ± 8%. VASP's force constants, with our own sum, agreed within 3% in two cells.", "at_300_k_w_per_m_k": 0.703, "its_standard_error_over_the_cells": 0.02, "by_cell_at_300_k_w_per_m_k": {"1": 0.644, "2": 0.754, "3": 0.682, "4": 0.663, "5": 0.751, "6": 0.724}, "thermal_diffusivity_at_300_k_mm2_per_s": 0.418, "by_temperature_w_per_m_k": {"100 K": 0.352, "150 K": 0.477, "200 K": 0.571, "250 K": 0.644, "300 K": 0.703, "400 K": 0.791, "500 K": 0.853, "600 K": 0.896}}, "minimum_thermal_conductivity": {"method": "Cahill and Pohl's formula, for comparison, with the speeds of sound from Voigt's averages of VASP's r²SCAN+rVV10 elastic constants. For those a learned potential proposed how the ions follow a strain.", "known_error": "For about 75 oxides and nitrides, the value at 300 K was a median 1.0 times the measured one, and 0.7 to 1.6 for eight in ten. Such cells' Young's moduli average about a fifth under the measured ones, so the speeds are probably a tenth low.", "longitudinal_and_transverse_speeds_km_per_s": [4.95, 3.02], "at_300_k_w_per_m_k": 0.97, "at_high_temperature_w_per_m_k": 1.1}, "thermodynamics": {"method": "Our harmonic sums over the same r²SCAN+rVV10 modes of our DFT code, at constant volume.", "known_error": "They weren't checked against measurements. They leave out anharmonicity, expansion, the glass transition and the configurational entropy.", "heat_capacity_j_per_g_k": {"100 K": 0.292, "150 K": 0.441, "200 K": 0.573, "250 K": 0.687, "300 K": 0.787, "400 K": 0.947, "500 K": 1.06, "600 K": 1.15}, "vibrational_entropy_at_300_k_j_per_k_and_mole_of_atoms": 13.7, "zero_point_energy_mev_per_atom": 117.0}, "vibrations": {"method": "Our sums over the same harmonic r²SCAN+rVV10 modes and Allen–Feldman diffusivities of our DFT code, with the cells pooled. A participation ratio is 1 where all atoms share a mode's energy equally.", "known_error": "They weren't checked against measurements. In four cells of various glasses, VASP's wavenumbers agreed within about 5 cm⁻¹ (root mean square). So small a cell describes the lowest band poorly, and overstates a localised mode's participation ratio.", "columns": ["per cent of the modes", "their mean diffusivity in mm²/s", "per cent of the conductivity at 300 K", "their mean participation ratio at Γ", "per cent of the infrared intensity at Γ, by the Born charges of every cell"], "by_wavenumber_per_cm": {"0 to 100": [7.7, 0.691, 23.0, 0.42, 0.0], "100 to 200": [10.3, 0.557, 23.9, 0.41, 0.1], "200 to 300": [9.4, 0.45, 16.3, 0.41, 0.4], "300 to 400": [10.0, 0.386, 13.4, 0.42, 1.8], "400 to 500": [9.6, 0.309, 8.9, 0.42, 4.7], "500 to 600": [6.7, 0.245, 4.2, 0.36, 3.9], "600 to 700": [8.0, 0.224, 3.6, 0.23, 3.9], "700 to 800": [5.7, 0.307, 2.9, 0.31, 3.6], "800 to 900": [4.4, 0.171, 1.0, 0.21, 3.9], "900 to 1000": [4.8, 0.124, 0.6, 0.19, 7.5], "1000 to 1100": [5.4, 0.179, 0.7, 0.17, 16.4], "1100 to 1200": [5.4, 0.211, 0.6, 0.17, 14.9], "1200 to 1300": [3.1, 0.179, 0.2, 0.12, 11.2], "1300 to 1400": [5.1, 0.297, 0.4, 0.15, 18.0], "1400 to 1500": [3.5, 0.325, 0.2, 0.13, 7.3], "1500 to 1600": [0.9, 0.216, 0.0, 0.08, 2.1], "2000 to 2100": [0.1, 0.014, 0.0, 0.02, 0.2]}}, "dielectric_response": {"method": "Perturbation theory in r²SCAN+rVV10 by our DFT code, on a shifted 2×2×2 mesh, with the ions' part from the harmonic modes at Γ. One soft mode can dominate that part in a cell, so these are medians over every cell.", "known_error": "These weren't themselves checked against measurements. In 356 oxide cells both constants were a median 2% above those of a method in VASP, whose static constant erred by about 25% against measured oxides. That one was 1.6 to 1.8 times too high for five of nine films with much La or Zr, and only 0.4 to 0.6 of the four highest measured constants, those of Nb₂O₅, SrTa₂O₆, LaLuO₃ and a bismuth borate.", "electronic_dielectric_constant": 2.18, "static_dielectric_constant": 3.84, "mean_born_charges_e": {"B": 2.31, "O": -1.56, "P": 3.41, "Si": 3.26}}, "notes_on_the_results": {"caution": ["In these cells, as last relaxed in r²SCAN+rVV10 by our DFT code, boron has only two neighbours within 2 Å at 1 of 108 sites. The learned potential's fast quench often leaves such atoms, which a real glass needn't have. In r²SCAN+rVV10, cells with them typically have a harmonic mode at 1,800 to 2,100 cm⁻¹, which cells without them lack."]}, "run_times": ["r²SCAN+rVV10 relaxation, perturbation theory with a field and Allen–Feldman sums in our DFT code, 6 runs (101 to 104 atoms): 380 to 440 s each on 16 vCPUs (AMD EPYC)."]}